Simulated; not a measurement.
{"formula": "Tl12O5Se", "space_group": "C2/m", "property": "Bader charges", "method": {"name": "r²SCAN+rVV10, with Bader's analysis of the density", "program": "our DFT code", "known_error": "In our tests on over 100 crystals, our DFT code's and VASP's mean charges of an element differed by 0.01 e in the median, and by about 0.3 e at most, in perchlorates, where our DFT code's match a calculation with all the electrons."}, "notes": ["Sites are numbered by element in the order of the structure's list, and are given only where an element's atoms differ by 0.05 e or more.", "A Bader charge is not an oxidation state: in a salt it's usually smaller, and in an alloy it also counts how the atoms share the space.", "Our own script averages the atoms' charges, and gives any maximum of the density on a bond between two like atoms of a non-metal or metalloid to those atoms.", "The values leave out spin–orbit coupling.", "The remaining notes are on the crystal's structure and ground state.", "Without spin–orbit coupling, a narrow gap in r²SCAN+rVV10 of a compound of Sb, Te, Hg or Tl can be too wide as well as too narrow."], "structure": {"cell": {"a": 6.287, "b": 10.891, "c": 12.846, "beta": 99.4}, "sites": [["Tl", "4i", 0.1538, 0, 0.6276], ["Tl", "4i", 0.3735, 0, 0.1178], ["Tl", "8j", 0.129, 0.1664, 0.8863], ["Tl", "8j", 0.2373, 0.3054, 0.6276], ["O", "2a", 0, 0, 0], ["O", "4g", 0, 0.3398, 0], ["O", "4h", 0, 0.1659, 0.5], ["Se", "2d", 0, 0.5, 0.5]], "relaxed_in": "r²SCAN+rVV10", "starting_structure": "a calculated one from the Alexandria database"}, "values": {"mean_charges_e": {"Tl": 0.56, "O": -1.18, "Se": -0.83}, "charges_of_unlike_sites_e": {"Tl1": 0.53, "Tl2": 0.59, "Tl3": 0.59, "Tl4": 0.53}, "mean_basin_volumes_Å3": {"Tl": 28.3, "O": 13.2, "Se": 28.1}}, "ground_state": {"method": "r²SCAN+rVV10", "program": "our DFT code", "energy_above_hull_meV_per_atom": 27, "magnetic_order": "none"}, "run_times": {"this_property": ["Our DFT code, r²SCAN+rVV10 single point with Bader charges (18 atoms, 108 k-points): 17 s on 16 vCPUs (Intel Xeon)."]}}